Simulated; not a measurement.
{"formula": "IrAu2Zn3", "space_group": "Cmmm", "property": "relaxed structure and formation energy", "method": {"name": "r²SCAN", "program": "dft", "known_error": "On alloys and other crystals with few anions or none in our tests, it missed measured formation enthalpies by 0.05 eV per atom and volumes by 1.5% on average. Its competing phases and elements may have used any of our builds. Put on one zero, their energies agreed within 0.13 meV per atom in nine of ten, but about one magnetic run in fifty ended in another state."}, "notes": ["A learned potential took the relaxation's first steps, and DFT finished it. No distortion of lower symmetry was looked for, except any that an order of spins or orbitals brings, so the crystal may be unstable against one.", "The values with spin–orbit coupling rest on a further run, with no atom moved. All the others leave it out.", "The hull is built from a list of measured and predicted phases of these elements, in the same method. Most of those were relaxed by a learned potential and then loosely by DFT, which in a few left the potential's cell as it was.", "In our tests the cohesive energies of 22 transition metals missed by 0.4 eV per atom on average, and a compound carries its elements' errors in proportion.", "The states at the Fermi level are averaged over about 0.1 eV.", "A label such as Au1 counts that element's sites, in the structure's order.", "The formation energy is relative to fcc Ir, fcc Au and hcp Zn.", "Our list of phases has no other structure of this formula, so none was compared."], "structure": {"cell": {"a": 4.088, "b": 12.294, "c": 7.124}, "sites": [["Ir", "4i", 0, 0.3357, 0], ["Au", "2a", 0, 0, 0], ["Au", "2d", 0, 0, 0.5], ["Au", "4j", 0, 0.3353, 0.5], ["Zn", "4l", 0, 0.5, 0.2382], ["Zn", "8n", 0, 0.1726, 0.2331]], "relaxed_in": "r²SCAN", "before_relaxation": {"source": "a calculated one from the Alexandria database", "space_group": "Cmmm", "cell": {"a": 4.127, "b": 12.359, "c": 7.282}, "sites": [["Ir", "4i", 0, 0.335, 0], ["Au", "2a", 0, 0, 0], ["Au", "2d", 0, 0, 0.5], ["Au", "4j", 0, 0.3353, 0.5], ["Zn", "4l", 0, 0.5, 0.2379], ["Zn", "8n", 0, 0.1721, 0.2327]]}}, "values": {"formation_energy_eV_per_atom": -0.232, "energy_above_hull_meV_per_atom": 12, "cohesive_energy_eV_per_atom": 3.3, "band_gap_eV": 0.0, "states_at_fermi_level_per_eV_per_atom": 0.24, "unenhanced_sommerfeld_coefficient_mJ_per_K2_per_mol_of_atoms": 0.57, "density_g_per_cm3": 14.51, "volume_Å3_per_atom": 14.92, "magnetic_order": "none", "formation_energy_with_spin_orbit_eV_per_atom": -0.233, "band_gap_with_spin_orbit_eV": 0.0, "states_at_fermi_level_with_spin_orbit_per_eV_per_atom": 0.25, "dimensions_of_bonding": 3, "is_polar": false, "nearest_neighbours_Å": {"Ir–Zn": 2.6, "Au–Zn": 2.66}, "neighbours": {"Ir": "8 Zn (2 at 2.60 and 6 at 2.64 Å), 2 Au at 2.87 Å and 2 Ir at 2.94 Å [cuboctahedron]", "Au1": "8 Zn (4 at 2.66 and 4 at 2.69 Å) and 4 Ir at 2.87 Å [cuboctahedron]", "Au2": "8 Zn (4 at 2.77 and 4 at 2.85 Å) and 4 Au at 2.88 Å [cuboctahedron]", "Au3": "8 Zn (2 at 2.75, 2 at 2.76 and 4 at 2.79 Å) and 4 Au (2 at 2.88 and 2 at 2.93 Å) [cuboctahedron]", "Zn1": "2 Ir at 2.64 Å, 6 Au (2 at 2.66, 2 at 2.75 and 2 at 2.77 Å) and 4 Zn at 2.95 Å [cuboctahedron]", "Zn2": "3 Ir (1 at 2.60 and 2 at 2.64 Å), 5 Au at 2.69 to 2.85 Å and 4 Zn (2 at 2.79 and 2 at 2.95 Å)"}, "lowest_mixture_of_other_formulas": [{"formula": "Ir2AuZn4", "space_group": "Cmmm", "share_of_atoms": 0.583, "formation_energy_eV_per_atom": -0.275, "structure_is_by_analogy": true}, {"formula": "Au5Zn3", "space_group": "Ibam", "share_of_atoms": 0.333, "formation_energy_eV_per_atom": -0.192, "structure_is_from": "the Materials Project"}, {"formula": "AuZn", "space_group": "P2_13", "share_of_atoms": 0.083, "formation_energy_eV_per_atom": -0.232, "structure_is_by_analogy": true}], "energy_above_that_mixture_meV_per_atom": 12}, "notes_on_the_results": {"notes": ["The AuZn in the mixture lies 10 meV per atom below a measured form, which is in space group Pm-3m (COD 1510322).", "No lower state came from starting with parallel or opposed spins."]}, "run_times": {"relaxation_and_ground_state": ["The learned potential PET-MAD, first guess at the structure, which DFT may not use (12 atoms): 14 s on 4 vCPUs (AMD EPYC).", "r²SCAN single point, 7 runs (12 atoms): from 11 s (192 k-points, light settings) to 31 s (192 k-points, spin-polarised, light settings) on 4 vCPUs (AMD EPYC), summing to 2.6 min.", "r²SCAN single point, 4 runs (24 atoms, 96 k-points, spin-polarised, light settings): 19 to 30 s each on 16 vCPUs (AMD EPYC), summing to 89 s.", "r²SCAN relaxation (12 atoms, 216 k-points, 5 steps): 13 s on 16 vCPUs (AMD EPYC).", "r²SCAN single point with band energies (12 atoms, 240 k-points, bands at 204 k-points): 14 s on 16 vCPUs (AMD EPYC).", "r²SCAN single point with density of states (12 atoms, 96 k-points, 768-point k-mesh for the density of states): 12 s on 16 vCPUs (AMD EPYC).", "r²SCAN+SOC single point with density of states (12 atoms, 96 k-points, 768-point k-mesh for the density of states): 33 s on 16 vCPUs (AMD EPYC).", "Together these used 54 vCPU-minutes."]}}